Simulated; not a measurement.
{"formula": "Ca2V2O7(O2)", "space_group": "C2/c", "property": "phonon spectrum", "method": {"name": "harmonic phonons by finite displacements in r²SCAN", "program": "The DFT code for the forces and phonopy 4.13 for the interpolation, with our own scripts for the force constants and sums", "known_error": "In our tests of r²SCAN on magnetic insulators, mostly with a U, the highest optical frequency at Γ, without any longitudinal shift, was typically 1% from the measured one and at worst 35% (17 crystals), and the entropy, which lacks the spins' part, up to 22% too low (4)."}, "notes": ["The force constants are from frozen waves at 6 distinct wavevectors, on a superlattice that is at least 13 Å across.", "The LO–TO splitting is from Born charges and ε∞ found by perturbation theory with PBEsol+U, on the crystal as relaxed in PBEsol+U, with a U of 2.4 eV on V, so the longitudinal modes and the highest frequency are less sure than the rest.", "The sums over the modes are given whether or not the crystal survives to each temperature, and leave out anharmonicity, thermal expansion and the spins' part.", "An instability between the calculated wavevectors could be missed, as could a weak one to a uniform strain.", "The Debye temperature is that of a Debye spectrum with the same mean frequency, and can lie far from the usual one, which rests on the sound waves.", "The dispersion's lines are in the reciprocal axes of the conventional cell, and run from Γ up to the wave that doubles the primitive cell. A point with * is interpolated, which is least sure for the lowest branches, and can make a real mode imaginary. At ζ = 0 the longitudinal modes have their shift for that direction.", "Wavevectors q are in the reciprocal axes of the conventional cell.", "The remaining notes are on the crystal's structure and ground state.", "Where the moments lie on non-metals, the gap in r²SCAN can be far narrower than a hybrid functional's.", "r²SCAN can choose the wrong magnetic order, or give one to a crystal that really has none."], "caution": "The crystal's structure or ground state is in some doubt; see the notes after the results.", "structure": {"cell": {"a": 15.507, "b": 6.539, "c": 8.465, "beta": 114.43}, "sites": [["Ca", "8f", 0.2262, 0.0899, 0.298], ["V", "8f", 0.1206, 0.3845, 0.8524], ["O", "4e", 0, 0.5373, 0.25], ["O", "8f", 0.0368, 0.0988, 0.314], ["O", "8f", 0.1459, 0.2813, 0.0459], ["O", "8f", 0.1484, 0.2214, 0.7256], ["O", "8f", 0.2002, 0.4194, 0.3922]], "relaxed_in": "r²SCAN", "starting_structure": "a calculated one from the Alexandria database"}, "values": {"has_imaginary_modes": false, "highest_frequency_cm-1": 1603, "optical_frequencies_at_gamma_cm-1": [42, 47, 51, 71, 71, 78, 87, 87, 96, 97, 102, 103, 111, 120, 120, 121, 127, 131, 139, 145, 155, 165, 167, 180, 186, 186, 192, 200, 205, 223, 225, 240, 251, 255, 255, 261, 262, 269, 271, 285, 294, 294, 315, 345, 345, 364, 364, 372, 375, 389, 389, 403, 406, 419, 421, 425, 442, 534, 549, 757, 779, 805, 819, 822, 857, 859, 873, 887, 905, 931, 937, 940, 964, 1603, 1603], "frequencies_at_zone_boundary_cm-1": {"q = (1/2, 1/2, 0)": [34, 40, 45, 61, 61, 62, 63, 78, 91, 92, 95, 96, 102, 104, 113, 113, 118, 119, 127, 130, 138, 150, 154, 158, 167, 167, 177, 181, 194, 196, 203, 208, 218, 220, 225, 229, 241, 253, 257, 268, 276, 281, 292, 294, 307, 313, 339, 350, 369, 369, 374, 375, 394, 398, 405, 408, 420, 421, 432, 433, 542, 547, 764, 774, 813, 818, 866, 867, 881, 882, 890, 905, 930, 938, 949, 962, 1603, 1603], "q = (1, 0, 0)": [40, 41, 47, 47, 66, 67, 69, 71, 87, 89, 99, 101, 103, 106, 108, 111, 114, 121, 125, 128, 133, 150, 154, 157, 162, 163, 173, 179, 180, 186, 197, 209, 209, 225, 240, 242, 246, 250, 252, 268, 268, 290, 292, 306, 308, 327, 328, 348, 365, 373, 374, 378, 392, 403, 404, 406, 415, 421, 426, 444, 546, 549, 755, 808, 814, 824, 856, 859, 867, 873, 903, 921, 942, 945, 948, 962, 1603, 1603], "q = (1, 0, 1/2)": [40, 40, 52, 52, 66, 66, 76, 76, 86, 86, 92, 92, 102, 102, 114, 114, 119, 119, 125, 125, 133, 133, 154, 154, 156, 156, 179, 179, 192, 192, 200, 200, 227, 227, 244, 244, 250, 250, 266, 266, 282, 282, 286, 286, 313, 313, 345, 345, 362, 362, 373, 373, 392, 392, 400, 400, 422, 422, 441, 441, 543, 543, 795, 795, 814, 814, 842, 842, 874, 874, 904, 904, 941, 941, 967, 967, 1603, 1603], "q = (0, 0, 1/2)": [41, 41, 45, 45, 49, 49, 72, 72, 86, 86, 101, 101, 105, 105, 111, 111, 119, 119, 125, 125, 141, 141, 148, 148, 170, 170, 174, 174, 189, 189, 194, 194, 228, 228, 246, 246, 254, 254, 262, 262, 278, 278, 292, 292, 313, 313, 346, 346, 365, 365, 369, 369, 388, 388, 401, 401, 430, 430, 438, 438, 543, 543, 770, 770, 812, 812, 840, 840, 876, 876, 916, 916, 934, 934, 974, 974, 1603, 1603], "q = (1/2, 1/2, 1/2)": [41, 42, 59, 62, 63, 66, 75, 87, 89, 93, 97, 102, 102, 106, 111, 113, 118, 119, 120, 125, 132, 142, 148, 161, 162, 171, 175, 178, 191, 195, 209, 211, 218, 218, 227, 228, 248, 250, 259, 265, 282, 286, 289, 292, 309, 312, 340, 348, 366, 366, 368, 368, 393, 394, 396, 405, 424, 426, 438, 448, 538, 552, 766, 770, 826, 836, 841, 844, 863, 886, 897, 904, 930, 944, 957, 966, 1603, 1603]}, "dispersion_cm-1": {"(ζ, 0, 0)": {"ζ = 0": [0, 0, 0, 42, 47, 51, 71, 71, 78, 87, 87, 96, 97, 102, 103, 111, 119, 120, 121, 127, 131, 139, 145, 156, 165, 167, 180, 186, 192, 194, 200, 205, 225, 227, 240, 251, 255, 257, 262, 269, 271, 278, 294, 294, 298, 315, 345, 345, 363, 364, 375, 380, 389, 389, 405, 406, 419, 425, 430, 442, 534, 549, 779, 805, 814, 819, 857, 859, 862, 887, 905, 925, 937, 940, 940, 964, 1603, 1603], "ζ = 1/2*": [23, 28, 42, 42, 53, 65, 74, 75, 79, 87, 88, 93, 98, 106, 106, 110, 118, 118, 122, 126, 134, 138, 147, 159, 165, 179, 180, 182, 183, 188, 198, 205, 210, 225, 238, 250, 256, 257, 258, 266, 269, 286, 291, 292, 310, 317, 338, 349, 365, 367, 374, 378, 394, 396, 403, 406, 418, 426, 426, 443, 542, 548, 766, 808, 814, 822, 857, 857, 865, 880, 904, 922, 940, 943, 944, 963, 1603, 1603], "ζ = 1": [40, 41, 47, 47, 66, 67, 69, 71, 87, 89, 99, 101, 103, 106, 108, 111, 114, 121, 125, 128, 133, 150, 154, 157, 162, 163, 173, 179, 180, 186, 197, 209, 209, 225, 240, 242, 246, 250, 252, 268, 268, 290, 292, 306, 308, 327, 328, 348, 365, 373, 374, 378, 392, 403, 404, 406, 415, 421, 426, 444, 546, 549, 755, 808, 814, 824, 856, 859, 867, 873, 903, 921, 942, 945, 948, 962, 1603, 1603]}, "(0, ζ, 0)": {"ζ = 0": [0, 0, 0, 42, 47, 51, 71, 71, 78, 87, 91, 96, 97, 103, 104, 111, 119, 120, 122, 127, 134, 139, 145, 155, 167, 167, 180, 186, 192, 199, 201, 205, 223, 225, 240, 251, 255, 260, 261, 262, 271, 285, 291, 294, 294, 318, 345, 345, 364, 372, 375, 377, 389, 391, 403, 406, 419, 421, 425, 442, 536, 549, 757, 779, 819, 822, 857, 859, 873, 877, 887, 914, 931, 937, 940, 974, 1603, 1603], "ζ = 1/2*": [30, 41, 55, 57, 61, 64, 69, 81, 84, 87, 94, 97, 98, 108, 111, 112, 119, 120, 123, 131, 134, 153, 155, 160, 167, 168, 178, 184, 192, 197, 198, 208, 218, 224, 226, 232, 245, 245, 251, 259, 279, 284, 293, 298, 306, 320, 335, 350, 368, 370, 374, 374, 393, 396, 404, 410, 420, 422, 431, 433, 538, 551, 762, 775, 812, 819, 862, 867, 882, 885, 892, 903, 929, 941, 949, 960, 1603, 1603], "ζ = 1": [40, 41, 47, 47, 66, 67, 69, 71, 87, 89, 99, 101, 103, 106, 108, 111, 114, 121, 125, 128, 133, 150, 154, 157, 162, 163, 173, 179, 180, 186, 197, 209, 209, 225, 240, 242, 246, 250, 252, 268, 268, 290, 292, 306, 308, 327, 328, 348, 365, 373, 374, 378, 392, 403, 404, 406, 415, 421, 426, 444, 546, 549, 755, 808, 814, 824, 856, 859, 867, 873, 903, 921, 942, 945, 948, 962, 1603, 1603]}, "(0, 0, ζ)": {"ζ = 0": [0, 0, 0, 42, 47, 51, 71, 71, 78, 87, 87, 96, 97, 102, 106, 111, 120, 121, 123, 127, 131, 139, 145, 156, 165, 167, 180, 186, 191, 192, 200, 205, 225, 233, 240, 251, 255, 255, 262, 268, 269, 271, 294, 294, 311, 315, 345, 353, 363, 364, 372, 375, 389, 389, 403, 406, 419, 425, 441, 442, 534, 549, 764, 779, 805, 819, 823, 857, 859, 887, 905, 918, 937, 940, 964, 975, 1603, 1603], "ζ = 1/4*": [24, 24, 43, 43, 49, 51, 71, 72, 79, 88, 90, 96, 100, 104, 108, 115, 117, 120, 126, 128, 135, 137, 150, 156, 163, 164, 174, 184, 185, 192, 200, 212, 212, 232, 244, 245, 257, 257, 262, 267, 274, 274, 287, 296, 310, 317, 346, 349, 364, 366, 369, 373, 388, 390, 400, 404, 426, 428, 437, 442, 537, 547, 766, 776, 807, 817, 828, 852, 864, 884, 909, 918, 935, 938, 968, 975, 1603, 1603], "ζ = 1/2": [41, 41, 45, 45, 49, 49, 72, 72, 86, 86, 101, 101, 105, 105, 111, 111, 119, 119, 125, 125, 141, 141, 148, 148, 170, 170, 174, 174, 189, 189, 194, 194, 228, 228, 246, 246, 254, 254, 262, 262, 278, 278, 292, 292, 313, 313, 346, 346, 365, 365, 369, 369, 388, 388, 401, 401, 430, 430, 438, 438, 543, 543, 770, 770, 812, 812, 840, 840, 876, 876, 916, 916, 934, 934, 974, 974, 1603, 1603]}}, "density_of_states": {"bin_width_cm-1": 100, "percent_of_modes": [16, 23, 17, 13, 7, 3, 0, 2, 9, 7, 0, 0, 0, 0, 0, 0, 3]}, "mean_frequency_cm-1": 378, "mean_frequency_by_element_cm-1": {"Ca": 207, "V": 420, "O": 407}, "debye_temperature_of_the_mean_frequency_K": 726, "widest_gap_cm-1": 626, "branch_groups": [{"branches": 48, "range_cm-1": [0, 354], "kinetic_energy_percent": {"O": 63, "Ca": 24, "V": 13}}, {"branches": 12, "range_cm-1": [362, 448], "kinetic_energy_percent": {"O": 87}}, {"branches": 2, "range_cm-1": [534, 552], "kinetic_energy_percent": {"V": 57, "O": 42}}, {"branches": 14, "range_cm-1": [755, 977], "kinetic_energy_percent": {"O": 76, "V": 24}}, {"branches": 2, "range_cm-1": [1603, 1603], "kinetic_energy_percent": {"O": 100}}], "zero_point_energy_meV_per_atom": 70.4, "vibrational_free_energy_meV_per_atom": {"50 K": 70, "100 K": 67, "200 K": 54, "298 K": 34, "600 K": -65, "1000 K": -250}, "vibrational_entropy_J_per_K_mol_atoms": {"50 K": 2.7, "100 K": 7.7, "200 K": 16.7, "298 K": 23.7, "600 K": 38.2, "1000 K": 50.2}, "isochoric_heat_capacity_J_per_K_mol_atoms": {"50 K": 4.8, "100 K": 10.0, "200 K": 15.8, "298 K": 18.8, "600 K": 22.6, "1000 K": 23.9}, "isochoric_specific_heat_at_298_K_J_per_g_K": 0.749, "mean_on_site_force_constant_N_per_m": {"Ca": 121, "V": 816, "O": 285}, "rms_displacement_along_one_axis_at_298_K_Å": {"Ca": 0.11, "V": 0.096, "O": 0.178}, "rms_displacement_along_one_axis_at_0_K_Å": {"Ca": 0.052, "V": 0.041, "O": 0.078}, "rms_displacement_by_axis_at_298_K_Å": {"Ca": {"a": 0.121, "b": 0.101, "c": 0.108}, "V": {"a": 0.096, "b": 0.096, "c": 0.104}, "O": {"a": 0.172, "b": 0.153, "c": 0.215}}}, "ground_state": {"method": "r²SCAN", "program": "dft", "energy_above_hull_meV_per_atom": 33, "magnetic_order": "antiferromagnetic", "kind_of_order_is_decided_in_this_method": false}, "notes_on_the_results": {"notes": ["The optical frequencies at Γ are without the shift of the longitudinal modes, which takes none above the highest.", "The zone's boundary is listed only where a wave doubles the cell. The softest mode there has 91% of its kinetic energy on O, and moves the atoms mostly along c. O moves furthest.", "The forces are those of its calculated antiferromagnetic order at 0 K.", "The remaining notes are on the crystal's structure and ground state.", "The magnetic order is undecided, since the lowest states are too close to rank with confidence.", "The gap depends on the order: in r²SCAN and on the same k-points, another state, with a net moment of 2.0 μB per formula unit, has a gap that is 0.05 eV narrower."]}, "run_times": {"this_property": ["r²SCAN single point, 181 runs (spin-polarised): from 27 s (26 atoms, 48 k-points) to 1.8 min (52 atoms, 24 k-points) on 16 vCPUs (AMD EPYC), summing to 2.6 h.", "PBEsol+U single point (26 atoms, 30 k-points, spin-polarised): 71 s on 4 vCPUs (AMD EPYC).", "PBEsol+U relaxation, 2 runs (26 atoms, spin-polarised): 31 s (30 k-points, 9 steps) and 37 s (120 k-points, 2 steps) on 16 vCPUs (AMD EPYC).", "PBEsol+U single point with band energies, 3 runs (26 atoms, 120 k-points, spin-polarised): from 36 s (bands at 10 k-points) to 67 s (bands at 74 k-points) on 16 vCPUs (AMD EPYC), summing to 2.6 min.", "PBEsol+U DFPT permittivity and Born charges with their ground state (26 atoms, 50 k-points, 72-point k-mesh for the field's response in a reduced basis, spin-polarised): 6.1 min on 16 vCPUs (AMD EPYC).", "phonopy, phonon spectrum and thermal properties from given force constants (26 atoms): 11 s on 4 vCPUs (AMD EPYC).", "phonopy, phonon density of states from given force constants (26 atoms): 5 s on 4 vCPUs (AMD EPYC).", "phonopy, phonon dispersion from given force constants (26 atoms): 1 s on 4 vCPUs (AMD EPYC).", "Together these used 44 vCPU-hours."]}}